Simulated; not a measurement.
{"formula": "Na3YNp2S6", "space_group": "C2/m", "property": "band gap", "method": {"name": "HSE06, without phonons or spin–orbit coupling", "program": "our DFT code", "known_error": "We have no test on such magnets, and in our tests on four magnetic dioxides of actinides HSE06 missed the measured gap by 0.3 eV on average."}, "notes": ["The least direct gap is taken within one spin.", "Spin–orbit coupling, which is left out, splits a partly filled f shell, and may change this gap markedly.", "Coordinates of k are in the reciprocal axes of the conventional cell.", "The remaining notes are on the crystal's structure and ground state.", "A partly filled 5f shell has several states in r²SCAN, and a calculation can end in one that is up to 0.1 eV per atom above the lowest, with another gap and another ranking of the magnetic orders.", "The ground state's moments on neptunium are the spins alone, without the orbital moments that spin–orbit coupling brings. The real moments on neptunium, and their order, may be quite different, or they may vanish.", "r²SCAN puts the filled 5f levels of neptunium too high and the empty ones too low, so the real gap may be much wider than r²SCAN's.", "r²SCAN can choose the wrong magnetic order, or give one to a crystal that really has none."], "caution": "The crystal's structure or ground state is in some doubt; see the notes after the results.", "values": {"band_gap_eV": 1.54, "gap_type": "indirect", "valence_top_at": "Γ", "conduction_bottom_at": "zone-boundary point k = (0.5, 0.5, −0.5)", "least_direct_gap_eV": 1.77, "least_direct_gap_at": "zone-boundary point k = (0.5, 0.5, −0.5)", "band_gap_with_spin_orbit_eV": null}, "structure": {"cell": {"a": 7.037, "b": 12.189, "c": 7.011, "beta": 109.55}, "sites": [["Na", "2a", 0, 0, 0], ["Na", "4g", 0, 0.3336, 0], ["Y", "2d", 0, 0.5, 0.5], ["Np", "4h", 0, 0.1667, 0.5], ["S", "4i", 0.25, 0, 0.7304], ["S", "8j", 0.2405, 0.3366, 0.7313]], "relaxed_in": "r²SCAN", "starting_structure": "a calculated one from the Alexandria database"}, "ground_state": {"method": "r²SCAN", "program": "our DFT code", "energy_above_hull_meV_per_atom": null, "band_gap_eV": 0.68, "band_gap_with_spin_orbit_eV": 0.48, "magnetic_order": "ferromagnetic", "kind_of_order_is_decided_in_this_method": false}, "repeats": [{"of": "relaxation and ground state", "report": ["Where the record gives no value, any figure that this repeat has for it isn't a value either.", "VASP relaxed Na₃YNp₂S₆ again in r²SCAN, from our DFT code's structure but with its own starting spins, with VASP's own PAW files and energies of the elements. Our DFT code's values are in brackets.", "It has space group C2/m, with a = 7.025 Å (7.037 Å), b = 12.168 Å (12.189 Å), c = 7.001 Å (7.011 Å), β = 109.55° (109.55°), and no atom shifted by more than 0.004 Å within the cell.", "Formation energy: −2.008 eV per atom (−2.000).", "Volume: 23.50 Å³ per atom (23.61).", "Gap in HSE06: 1.86 eV (1.54).", "Gap in r²SCAN: 0.59 eV (0.68).", "Net moment: 8.00 μB per formula unit (8.00).", "Largest site moment: 3.62 μB (3.63).", "Magnetism: undecided, since the lowest states are too close to rank with confidence. One has opposed spins and no net moment, and the results here are for another, which is ferromagnetic, with a net moment of 8.00 μB per formula unit (μ₀M = 0.331 T). The moments within atomic spheres, whose radii are about 0.4 of each atom's shortest bond and so grow with it, are Y 0.03, Np 3.62 μB.", "No state is clearly lower than this one, of those found from 13 collinear starts. On the structure relaxed from parallel spins, rougher runs with fewer k-points give the states these energies in meV per Np, by the share of Np–Np pairs that are opposed: parallel, 0; none at 4.06 Å and all at 7.00 Å, +0.2; 1/3 at 4.06 Å and none at 7.00 Å, +0.4; 1/3 at 4.06 Å and 1/4 at 7.00 Å, +4.6; all at 4.06 Å and half at 7.00 Å, +7.6. With each relaxed and with the full k-points, the best other state (1/3 at 4.06 Å and 1/4 at 7.00 Å) lies 1.4 meV per Np lower. That is within these runs' error, and here parallel spins are shown. In the rougher runs, an opposed order at +0.4 meV per Np has a gap in r²SCAN that is 0.38 eV wider than parallel spins'. The list leaves out further states, from +4.6 up.", "For the gap, VASP ran HSE06 on a coarse k-mesh. Its gap is corrected by the change in our DFT code's from that mesh to the ground state's, which is +0.38 eV."], "run_times": {"this_calculation": ["The learned potential PET-OMat, finite-difference Hessian to precondition DFT's relaxation, 3 runs: from 9 s to 11 s (both of those: 24 atoms) on 4 vCPUs, summing to 30 s.", "Our DFT code, HSE06 single point with band energies (12 atoms, 8 k-points, bands at 2 k-points, spin-polarised): 3.1 min on 16 vCPUs (Intel Xeon)."]}}], "notes_on_the_results": {"notes": ["Both edges belong to the majority spin.", "HSE06 with spin–orbit coupling isn't set up here for magnets. The change that the coupling makes in r²SCAN would leave a gap of 1.34 eV, but what it does to this partly filled shell there needn't hold in HSE06.", "The remaining notes are on the crystal's structure and ground state.", "The magnetic order is undecided, since the lowest states are too close to rank with confidence.", "The gap depends on the order: in r²SCAN and on the same k-points, another state, with opposed spins and no net moment, has a gap that is 0.28 eV wider.", "A run with spin–orbit coupling can settle in several states, so it was started both afresh and from the saved density of a run without the coupling. The start from the density gives the values with the coupling, since it ended 170 meV per Np atom below the fresh start, which had a gap of 0.10 eV. These starts can't rule out a still lower state. Each run that read the density was on our DFT code, and its time includes a repeat of the run that saved it."]}, "run_times": {"this_property": ["Our DFT code, HSE06 single point with band energies, 2 runs (12 atoms, 3×3×3 k-mesh, bands at 7 k-points, spin-polarised): 3.2 to 3.3 min each on 16 vCPUs (AMD EPYC).", "Our DFT code, PBEsol+U single point, 2 runs (12 atoms, 8 k-points, spin-polarised): 5 to 77 s each on 4 vCPUs (Intel Xeon).", "Our DFT code, PBEsol+U search for the lowest filling of the orbitals (12 atoms, 8 k-points, spin-polarised, light settings): 61 s on 4 vCPUs (Intel Xeon).", "Together these used 1.9 vCPU-hours."]}}